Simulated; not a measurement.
{"formula": "HfZrRh", "space_group": "P4/nmm", "property": "Bader charges", "method": {"name": "r²SCAN, with Bader's analysis of the density", "program": "our DFT code", "known_error": "In our tests on over 100 crystals, our DFT code's and VASP's mean charges of an element differed by 0.01 e in the median, and by about 0.3 e at most, in perchlorates, where our DFT code's match a calculation with all the electrons."}, "notes": ["A Bader charge is not an oxidation state: in a salt it's usually smaller, and in an alloy it also counts how the atoms share the space.", "Our own script averages the atoms' charges, and gives any maximum of the density on a bond between two like atoms of a non-metal or metalloid to those atoms.", "Electrons between the atoms, as in an electride, count as an atom's unless the density has a maximum there.", "The values leave out spin–orbit coupling."], "caution": "Some of these results are doubtful; see the notes after them.", "structure": {"origin_choice": 2, "cell": {"a": 3.274, "c": 10.589}, "sites": [["Hf", "2c", 0.25, 0.25, 0.0938], ["Zr", "2c", 0.25, 0.25, 0.4034], ["Rh", "2c", 0.25, 0.25, 0.7533]], "relaxed_in": "r²SCAN", "starting_structure": "a calculated one from the Open Quantum Materials Database"}, "values": {"mean_charges_e": {"Hf": null, "Zr": null, "Rh": -1.64}, "mean_basin_volumes_Å3": {"Hf": 16.5, "Zr": 16.7, "Rh": 22.5}, "electrons_outside_the_atoms_per_formula_unit": null}, "ground_state": {"method": "r²SCAN", "program": "our DFT code", "energy_above_hull_meV_per_atom": 17, "magnetic_order": "none"}, "notes_on_the_results": {"notes": ["The density has maxima away from the nuclei, whose 0.22 electrons per formula unit belong to no atom.", "Some are so faint that a small change of the density could remove them. Hf has +0.93 e with them and about +0.82 without and Zr has +0.94 e with them and about +0.82 without, so these charges are not settled.", "The remaining notes are on the crystal's structure and ground state.", "Another structure of this formula, one built by analogy with a form of HfZrIr, in space group Pnma, lies 12 meV per atom below the crystal."]}, "run_times": {"this_property": ["Our DFT code, r²SCAN single point with Bader charges (6 atoms, 726 k-points): 26 s on 4 vCPUs (Intel Xeon)."]}}